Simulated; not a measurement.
{"formula": "Na2Mg(SeO4)2·2H2O", "space_group": "P-1", "property": "electronic permittivity and Born charges", "method": {"name": "HSE06 perturbation theory, with the ions held, on the structure from r²SCAN", "program": "dft", "known_error": "In our tests of HSE06 on 19 crystals without moments, the electronic permittivity was typically 2% from the measured one, and at worst 35% too low, but no tested crystal was molecular or hydrogen-bonded."}, "notes": ["The indices and the reflectance, at normal incidence, hold well below the gap and above the vibrations, and the polarisability is by Clausius and Mossotti's relation. A single permittivity is a mean over directions, and the single index and the reflectance follow from the mean electronic permittivity. The principal indices are listed lowest first, and the birefringence is their spread.", "Tensors have x along a and y in the plane of a and b, and a Born tensor is that of the atom at its site's listed position, with a row for each direction of the field. An element's sites are numbered in the structure's order.", "The structure's stability wasn't tested in HSE06.", "The remaining notes are on the crystal's structure and ground state.", "The gap in r²SCAN is typically 20 to 30% too narrow, by our tests."], "structure": {"cell": {"a": 5.533, "b": 5.918, "c": 7.191, "alpha": 108.45, "beta": 98.67, "gamma": 107.39}, "sites": [["Na", "2i", 0.3405, 0.7171, 0.2521], ["Mg", "1a", 0, 0, 0], ["H", "2i", 0.079, 0.1545, 0.7002], ["H", "2i", 0.1419, 0.1202, 0.3901], ["Se", "2i", 0.3331, 0.6662, 0.7594], ["O", "2i", 0.068, 0.9588, 0.2703], ["O", "2i", 0.0912, 0.6678, 0.8705], ["O", "2i", 0.2846, 0.3643, 0.6274], ["O", "2i", 0.3501, 0.8319, 0.6163], ["O", "2i", 0.3919, 0.2301, 0.058]], "relaxed_in": "r²SCAN", "starting_structure": "a calculated one from the Open Quantum Materials Database"}, "values": {"electronic_permittivity": 2.48, "refractive_index": 1.58, "principal_refractive_indices": [1.558, 1.567, 1.6], "birefringence": 0.043, "reflectance_below_the_gap": 0.05, "electronic_polarisability_Å3_per_formula_unit": 16.2, "electronic_permittivity_tensor": [[2.44, 0.03, 0], [0.03, 2.52, 0.05], [0, 0.05, 2.48]], "born_charges_e": [{"site": "Na", "mean": 1.17, "tensor": [[1.14, 0.02, -0.01], [0, 1.22, -0.09], [-0.09, -0.12, 1.14]]}, {"site": "Mg", "mean": 2.23, "tensor": [[2.68, -0.07, -0.24], [0.07, 1.89, 0.02], [0.17, 0.42, 2.12]]}, {"site": "H1", "mean": 0.7, "tensor": [[0.53, 0.27, 0.01], [0.45, 1.22, -0.21], [0.06, -0.09, 0.34]]}, {"site": "H2", "mean": 0.68, "tensor": [[0.41, -0.02, 0.03], [0.01, 0.65, 0.47], [0.07, 0.42, 0.98]]}, {"site": "Se", "mean": 3.18, "tensor": [[3.15, 0.08, 0.13], [-0.12, 3.21, 0.34], [-0.04, 0.25, 3.16]]}, {"site": "O1", "mean": -1.24, "tensor": [[-1.01, -0.11, -0.03], [-0.26, -1.46, -0.05], [-0.12, -0.14, -1.23]]}, {"site": "O2", "mean": -1.41, "tensor": [[-1.83, -0.04, 0.43], [0.03, -1.14, -0.07], [0.38, -0.1, -1.25]]}, {"site": "O3", "mean": -1.5, "tensor": [[-1.04, 0, 0.07], [0.03, -2.01, -0.49], [0.13, -0.55, -1.44]]}, {"site": "O4", "mean": -1.26, "tensor": [[-0.98, -0.03, -0.03], [0.01, -1.5, 0.3], [0.03, 0.31, -1.29]]}, {"site": "O5", "mean": -1.44, "tensor": [[-1.71, -0.14, -0.48], [-0.19, -1.13, -0.21], [-0.51, -0.19, -1.48]]}]}, "ground_state": {"method": "r²SCAN", "program": "dft", "energy_above_hull_meV_per_atom": 0, "magnetic_order": "none"}, "run_times": {"this_property": ["HSE06 single point (19 atoms, 12 k-points): 6 s on 16 vCPUs (AMD EPYC).", "HSE06 DFPT permittivity and Born charges with their ground state (19 atoms, 12 k-points, further k-points of its own for the field's response): 95 s on 16 vCPUs (Intel Xeon).", "Together these used 27 vCPU-minutes."]}}